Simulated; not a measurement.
{"formula": "Ba3Pd7Sn2", "space_group": "R-3m", "property": "plasma frequency and Fermi velocity", "method": {"name": "r²SCAN", "program": "The DFT code and BoltzTraP2 26.3.1", "known_error": "In our tests on 28 metals, its plasma frequencies missed the measured ones by 13% in the median and were mostly too high, most of all in the magnets Fe and FeSn, at 1.7 and 2.6 times the measured."}, "notes": ["BoltzTraP2 interpolated the bands from 264 irreducible k-points. The sums over the Fermi surface are at 300 K, without spin–orbit coupling. The plasma frequency is Drude's, unscreened. All electrons are taken to have one mean free path λ, which isn't calculated. Correlations that make electrons heavier are left out."], "values": {"plasma_frequency_eV": 3.18, "rms_fermi_velocity_1e5_m_per_s": 4.78, "resistivity_times_mean_free_path_1e-16_ohm_m2": 23.9, "lowest_plasma_frequency_eV": 2.58, "highest_plasma_frequency_eV": 4.13, "resistivity_times_mean_free_path_along_best_axis_1e-16_ohm_m2": 15.4, "resistivity_times_mean_free_path_along_worst_axis_1e-16_ohm_m2": 33.1}, "structure": {"cell": {"a": 5.924, "c": 26.246}, "sites": [["Ba", "3a", 0, 0, 0], ["Ba", "6c", 0, 0, 0.1404], ["Pd", "3b", 0, 0, 0.5], ["Pd", "18h", 0.1632, 0.8368, 0.4129], ["Sn", "6c", 0, 0, 0.3309]], "relaxed_in": "r²SCAN", "starting_structure": "a calculated one from the Alexandria database"}, "ground_state": {"method": "r²SCAN", "program": "dft", "energy_above_hull_meV_per_atom": 72, "magnetic_order": "none"}, "notes_on_the_results": {"notes": ["The plasma frequency is 2.58 eV in the ab plane and 4.13 along c, with a root mean square of 3.18. On their own k-mesh, these sums have 0.38 states per eV and atom at the Fermi level.", "The resistivity times λ is 33.1 × 10⁻¹⁶ Ω m² in the ab plane and 15.4 along c, with a harmonic mean of 23.9."]}, "run_times": {"this_property": ["r²SCAN single point with band energies (12 atoms, 196 k-points, bands at 40 k-points): 22 s on 4 vCPUs (AMD EPYC).", "r²SCAN single point with band energies, 4 runs (12 atoms, 196 k-points): from 8 s (bands at 98 k-points) to 35 s (bands at 320 k-points) on 16 vCPUs (AMD EPYC), summing to 89 s.", "BoltzTraP2, band interpolation and Boltzmann transport, 3 runs (12 atoms, 6 bands): from 3 s (40 irreducible k-points) to 4 s (264 irreducible k-points) on 4 vCPUs (AMD EPYC), summing to 10 s.", "Together these used 26 vCPU-minutes."]}}